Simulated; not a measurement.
{"series": "Core levels of the products of the adsorption of compounds of Ta on bare CoSi₂(111), ending in a Si–Co–Si trilayer", "what_changes": "the ligands", "about": "These values are gathered from the members' own records, and the series may have further members that aren't given here. A pair of members is compared in the methods that have both. The methods disagree on it if two put it in opposite orders, each by more than any stated margin, and it's otherwise too close to tell if one is within that margin. Signs are counted likewise. A percentage is null where the mean size is within the margin. Agreement between methods doesn't show that they're right.", "quantities": [{"quantity": "Ta 4f7/2 binding energy from the Fermi level, in eV", "methods_and_checks": ["Plane-wave PAW DFT in VASP 6.6.1, as the difference of total energies with and without a core hole, corrected on a surface for the hole's periodic images. Each functional takes the same structure, which r²SCAN+rVV10 in our DFT code relaxed, mostly from a learned potential's proposal. Each element's binding energies are tied to one measured line, so the functionals' agreement on their size shows little, and it's their changes between members that test them. The runs have a frozen core, and on our test molecules r²SCAN's 2p shifts of Al, Si, P and S were on average 6 to 7% larger than all-electron PySCF's, by up to 0.6 eV, and some metals' were off by as large a share or more. A small shift whose initial- and final-state parts nearly cancel can be off by a larger one. A member with unlike atoms of an element gives the sort that its note names. Unless the quantity names an element, that atom can be of another element from one member to the next, as the one that binds comes first. Outside metals each face has its own zero, its vacuum level, so a change of binding energy between faces includes that of their potentials, and spectra wouldn't show it as it stands. Members can differ in their site and coverage, and their own records have the known errors."], "members": [{"member": "TaCl5", "note": "4f7/2 of Ta in Cl3Ta, bonded to 3 Cl, and to 4 Si and 3 Co of the surface; its sort is unchecked against measurements", "r²SCAN": 23.39, "RPBE": 23.23, "PBEsol": 23.18}, {"member": "Ta(NMe2)5", "note": "4f7/2 of Ta in C8H24N4Ta, bonded to 4 N, and to Co and Si of the surface; its sort is unchecked against measurements", "r²SCAN": 24.23, "RPBE": 23.97, "PBEsol": 23.88}], "agreement": {"margin": 0.1, "all methods": {"on_each_member's_sign": {"agree": 2, "disagree": 0}, "on_each_pair's_order": {"agree": 1, "disagree": 0}}, "RPBE against r²SCAN": {"on_each_member's_sign": {"agree": 2, "disagree": 0}, "on_each_pair's_order": {"agree": 1, "disagree": 0}, "mean_difference": -0.21, "mean_absolute_difference_as_percent_of_the_mean_size": 0.9, "mean_absolute_difference_in_changes_between_members_as_percent_of_their_mean_size": 11.9}, "PBEsol against r²SCAN": {"on_each_member's_sign": {"agree": 2, "disagree": 0}, "on_each_pair's_order": {"agree": 1, "disagree": 0}, "mean_difference": -0.28, "mean_absolute_difference_as_percent_of_the_mean_size": 1.2, "mean_absolute_difference_in_changes_between_members_as_percent_of_their_mean_size": 16.7}}}, {"quantity": "shift of the named atom's line from the free molecule's, in eV", "methods_and_checks": ["Plane-wave PAW DFT in VASP 6.6.1, as the difference of total energies with and without a core hole, corrected on a surface for the hole's periodic images. Each functional takes the same structure, which r²SCAN+rVV10 in our DFT code relaxed, mostly from a learned potential's proposal. Each element's binding energies are tied to one measured line, so the functionals' agreement on their size shows little, and it's their changes between members that test them. The runs have a frozen core, and on our test molecules r²SCAN's 2p shifts of Al, Si, P and S were on average 6 to 7% larger than all-electron PySCF's, by up to 0.6 eV, and some metals' were off by as large a share or more. A small shift whose initial- and final-state parts nearly cancel can be off by a larger one. A member with unlike atoms of an element gives the sort that its note names. Unless the quantity names an element, that atom can be of another element from one member to the next, as the one that binds comes first. Outside metals each face has its own zero, its vacuum level, so a change of binding energy between faces includes that of their potentials, and spectra wouldn't show it as it stands. Members can differ in their site and coverage, and their own records have the known errors."], "members": [{"member": "TaCl5", "note": "4f7/2 of Ta in Cl3Ta, bonded to 3 Cl, and to 4 Si and 3 Co of the surface; counted from free TaCl5's Ta bonded to 5 Cl; its sort is unchecked against measurements", "r²SCAN": -5.16, "RPBE": -5.02, "PBEsol": -4.87}, {"member": "Ta(NMe2)5", "note": "4f7/2 of Ta in C8H24N4Ta, bonded to 4 N, and to Co and Si of the surface; counted from free Ta(NMe2)5's Ta bonded to 5 N; its sort is unchecked against measurements", "r²SCAN": 0.14, "RPBE": 0.02, "PBEsol": 0.18}], "agreement": {"margin": 0.1, "all methods": {"on_each_member's_sign": {"agree": 1, "disagree": 0, "too_close_to_tell": 1}, "on_each_pair's_order": {"agree": 1, "disagree": 0}}, "RPBE against r²SCAN": {"on_each_member's_sign": {"agree": 1, "disagree": 0, "too_close_to_tell": 1}, "on_each_pair's_order": {"agree": 1, "disagree": 0}, "mean_difference": 0.01, "mean_absolute_difference_as_percent_of_the_mean_size": 4.9, "mean_absolute_difference_in_changes_between_members_as_percent_of_their_mean_size": 4.9}, "PBEsol against r²SCAN": {"on_each_member's_sign": {"agree": 2, "disagree": 0}, "on_each_pair's_order": {"agree": 1, "disagree": 0}, "mean_difference": 0.165, "mean_absolute_difference_as_percent_of_the_mean_size": 6.2, "mean_absolute_difference_in_changes_between_members_as_percent_of_their_mean_size": 4.7}}}, {"quantity": "shift from the substrate's own line, of a surface atom that the species has changed, in eV", "methods_and_checks": ["Plane-wave PAW DFT in VASP 6.6.1, as the difference of total energies with and without a core hole, corrected on a surface for the hole's periodic images. Each functional takes the same structure, which r²SCAN+rVV10 in our DFT code relaxed, mostly from a learned potential's proposal. Each element's binding energies are tied to one measured line, so the functionals' agreement on their size shows little, and it's their changes between members that test them. The runs have a frozen core, and on our test molecules r²SCAN's 2p shifts of Al, Si, P and S were on average 6 to 7% larger than all-electron PySCF's, by up to 0.6 eV, and some metals' were off by as large a share or more. A small shift whose initial- and final-state parts nearly cancel can be off by a larger one. A member with unlike atoms of an element gives the sort that its note names. Unless the quantity names an element, that atom can be of another element from one member to the next, as the one that binds comes first. Outside metals each face has its own zero, its vacuum level, so a change of binding energy between faces includes that of their potentials, and spectra wouldn't show it as it stands. Members can differ in their site and coverage, and their own records have the known errors."], "members": [{"member": "TaCl5", "note": "2p3/2 of surface Si bonded to 2 Co, and to 2 Cl and Ta of the species; its sort is unchecked against measurements", "r²SCAN": 0.8, "RPBE": 0.72, "PBEsol": 0.72}, {"member": "Ta(NMe2)5", "note": "2p3/2 of surface Co bonded to 7 Si, and to Ta of the species; its sort is unchecked against measurements", "r²SCAN": -0.01, "RPBE": -0.04, "PBEsol": -0.04}], "agreement": {"margin": 0.1, "all methods": {"on_each_member's_sign": {"agree": 1, "disagree": 0, "too_close_to_tell": 1}, "on_each_pair's_order": {"agree": 1, "disagree": 0}}, "RPBE against r²SCAN": {"on_each_member's_sign": {"agree": 1, "disagree": 0, "too_close_to_tell": 1}, "on_each_pair's_order": {"agree": 1, "disagree": 0}, "mean_difference": -0.055, "mean_absolute_difference_as_percent_of_the_mean_size": 13.6, "mean_absolute_difference_in_changes_between_members_as_percent_of_their_mean_size": 6.2}, "PBEsol against r²SCAN": {"on_each_member's_sign": {"agree": 1, "disagree": 0, "too_close_to_tell": 1}, "on_each_pair's_order": {"agree": 1, "disagree": 0}, "mean_difference": -0.055, "mean_absolute_difference_as_percent_of_the_mean_size": 13.6, "mean_absolute_difference_in_changes_between_members_as_percent_of_their_mean_size": 6.2}}}]}